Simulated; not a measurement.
{"title": "Further dissociation, on bare α-Al₂O₃(0001): first SiH₃(NiPr₂) dissociates at its bond to NiPr₂; and in this step the fragment gives H to the face", "sort": "further dissociation", "process": "Steps of this sort occur in chemical vapour and atomic layer deposition. These molecules and this surface are one of many combinations that were calculated for comparison, and need not be a working process.", "equation": "SiH₃* → SiH₂* + H*", "notation": "A star marks what is bound to the surface. NiPr₂ is diisopropylamido.", "surface": "bare α-Al₂O₃(0001), carrying the product of SiH₃(NiPr₂) → SiH₃* + NiPr₂*. Its Si atom is bonded to one O of the face's own", "molecules": ["SiH₃(NiPr₂), (diisopropylamino)silane (DIPAS)"], "series": [{"series": "on several surfaces: first SiH₃(NiPr₂) dissociates at its bond to NiPr₂; and in this step the fragment gives H to the face", "what_changes": "the surface", "here": "bare α-Al₂O₃(0001)"}], "method": {"slab": "The slab was cut from the bulk crystal, with 4 Al–O₃–Al layers, of which the lowest is held. Its back is bare and relaxed. The cell has r²SCAN+rVV10's own lattice constants. For this record DFT relaxed all but the 35 held atoms of the slab's 165 (Al₅₆SiC₆H₁₇NO₈₄), in a periodic cell of 12.58 by 12.58 Å at 120° (1.37 nm²) that is 25 Å high.", "dft": "Plane-wave PAW DFT in our DFT code, with a cutoff of 540 eV (around which the plane waves fade out), the Γ point alone, Gaussian smearing of 0.01 eV and a dipole correction. Structures were converged on r²SCAN+rVV10's own forces, to 0.03 eV/Å unless a doubt says otherwise, by our optimiser, in which a learned potential only chooses the next point. Each energy is then a single point with a search for lower electronic states, magnetic ones included. The values in HSE06-D3(BJ), rev-vdW-DF2, RPBE and ωB97M-V are such single points on r²SCAN+rVV10's structures, and not those methods' own minima or saddles. RPBE has no dispersion term, so can put a state that dispersion binds, as it does a large adsorbed molecule, far too high.", "search": "Paths were searched with the potential PET-MAD (PET-MAD-S 1.6, learned from r²SCAN without spin), with D3(BJ) added. From 14 choices of reacting atoms it relaxed 224 poses with the bonds half made, tried to climb from 32 of them to saddles, and drove the bonds from 20 other starts, and found 29 paths, repeats included. A second learned potential made 155 further searches for saddles. The path that is given began as the second potential's proposal. 7 of the lowest paths were then tried in DFT. The record gives one that runs downhill from the gas if there is one, and otherwise the lowest, preferring those without side reactions. Each saddle has a negative curvature in DFT, and was followed down on both sides. A lower path, or another reaction altogether, may exist.", "zero_point_terms": "They are harmonic, from the vibrations of 13 atoms at and around the reacting bonds, with all the others held. Each is for r²SCAN+rVV10's own states, and needn't suit a method whose value is between others.", "warnings": "The optimiser's points go through the program's interface for dynamics, which can warn of a trajectory's energy whenever the search jumps to an unrelated structure. A real change of electronic state at a given structure shows against its single point, and is then listed as a doubt."}, "known_errors": ["This sort of step hasn't been checked against measurements. Where 17 of our saddles' energies from the gas were set against experiments, mostly for small molecules on silicon and metals, r²SCAN+rVV10 was off by 0.38 eV on average (70% of their mean size), and too low in 16. On the same structures the error was 0.30 eV (55%) in rev-vdW-DF2, 0.28 eV (51%) in RPBE.", "In 97 random steps of this kind, searched with one potential, a second search with twice the tries found a path more than 0.1 eV lower, or one with no barrier, in 16, where barriers averaged 0.9 eV. Three slower ones hadn't ended, and neither search can find a mechanism that wasn't among its routes.", "On our structures, mostly of non-metals, VASP's single points repeated 133 of r²SCAN+rVV10's barriers to 0.008 eV on average (1% of their mean size), and 159 reaction energies to 0.012 eV (1%). A finer k-mesh moved such values by under 0.01 eV on average (under 1%), and by 0.17 eV at most.", "Energies are electronic ones, extrapolated to no smearing, with no zero-point, thermal or entropy terms and no spin–orbit coupling. They hold for this slab and coverage, and the slab's size wasn't varied for this case."], "reacting_bonds": {"site_and_mechanism": "towards an Al atom bonded to three O, with the Si brought to an O atom bonded to three Al", "bonds_to_form": ["H143–Al139", "Si141–O132"], "bonds_to_break": ["Si141–H143"]}, "outcome": "One saddle was found on the path.", "values": [{"quantity": "barrier", "definition": "The energy of the saddle less that of the surface before the step.", "eV": {"r²SCAN+rVV10": 0.3, "HSE06-D3(BJ)": 0.3, "rev-vdW-DF2": 0.26, "RPBE": 0.31, "ωB97M-V": 0.36}, "agreement": "The slab's 4 methods with dispersion span 0.10 eV, or 33% of r²SCAN+rVV10's value.", "zero_point_term_to_add_eV": {"r²SCAN+rVV10": 0.0}}, {"quantity": "reverse barrier", "definition": "The energy of the saddle less that of the path's end.", "eV": {"r²SCAN+rVV10": 0.79, "HSE06-D3(BJ)": 0.75, "rev-vdW-DF2": 0.74, "RPBE": 0.65, "ωB97M-V": 0.85}, "agreement": "The slab's 4 methods with dispersion span 0.11 eV, or 14% of r²SCAN+rVV10's value.", "zero_point_term_to_add_eV": {"r²SCAN+rVV10": 0.03}}, {"quantity": "reaction energy", "definition": "The energy of the path's end less that of the surface before the step. It's negative where the step releases energy. The product is the minimum in which this path ends, and may not be the lowest.", "eV": {"r²SCAN+rVV10": -0.49, "HSE06-D3(BJ)": -0.45, "rev-vdW-DF2": -0.48, "RPBE": -0.34, "ωB97M-V": -0.49}, "agreement": "The slab's 4 methods with dispersion agree on the sign, and span 0.04 eV, or 8% of r²SCAN+rVV10's value. RPBE, without dispersion, has the same sign as r²SCAN+rVV10.", "zero_point_term_to_add_eV": {"r²SCAN+rVV10": -0.03}}, {"quantity": "reaction energy to the lowest product found", "definition": "The same equation's energy, to the lowest product of a separate search over sites and conformers, which a learned potential proposed and DFT relaxed. No path to that product was calculated. This case's series take this value. Its route or site, before it relaxed: towards an Al atom bonded to three O, with the Si brought to an O atom bonded to three Al. In it O132 is bonded to Si141, Al134, Al106 and Al104; Al139 is bonded to H142, O126, O130 and O118; Si141 is bonded to H143, H144, O132, O125 and N148; H142 is bonded to Al139.", "eV": {"r²SCAN+rVV10": -0.94, "HSE06-D3(BJ)": -0.97, "rev-vdW-DF2": -0.92, "RPBE": -0.61, "ωB97M-V": -0.98}, "agreement": "The slab's 4 methods with dispersion agree on the sign, and span 0.06 eV, or 6% of r²SCAN+rVV10's value. RPBE, without dispersion, has the same sign as r²SCAN+rVV10."}], "rate_constants": {"about": "log₁₀ of rates in s⁻¹ over one saddle at one site, by harmonic transition-state theory. Each takes its method's energies, and r²SCAN+rVV10's quantum vibrations of the atoms that the zero-point terms cover, with those under 50 cm⁻¹ raised to that. The spread is that of the methods with dispersion. It isn't the whole error, since tunnelling, other paths, anharmonic motion and the other atoms' entropy are left out. None is given where a barrier is too low for the theory, or from a molecule that the method binds by under 3kT. They haven't been checked against measurements, and aren't rates of growth or etching.", "tables": [{"of": "From the surface before the step over the saddle.", "rates": [{"celsius": 100, "log10_per_second": {"r²SCAN+rVV10": 8.0, "HSE06-D3(BJ)": 8.1, "rev-vdW-DF2": 8.6, "RPBE": 8.0, "ωB97M-V": 7.2}, "spread_in_decades": 1.4}, {"celsius": 200, "log10_per_second": {"r²SCAN+rVV10": 8.9, "HSE06-D3(BJ)": 8.9, "rev-vdW-DF2": 9.3, "RPBE": 8.9, "ωB97M-V": 8.3}, "spread_in_decades": 1.0}, {"celsius": 300, "log10_per_second": {"r²SCAN+rVV10": 9.4, "HSE06-D3(BJ)": 9.5, "rev-vdW-DF2": 9.8, "RPBE": 9.4, "ωB97M-V": 8.9}, "spread_in_decades": 0.9}, {"celsius": 400, "log10_per_second": {"r²SCAN+rVV10": 9.8, "HSE06-D3(BJ)": 9.8, "rev-vdW-DF2": 10.1, "RPBE": 9.8, "ωB97M-V": 9.4}, "spread_in_decades": 0.7}]}, {"of": "Backwards from the path's end over the saddle.", "rates": [{"celsius": 100, "log10_per_second": {"r²SCAN+rVV10": 1.4, "HSE06-D3(BJ)": 1.9, "rev-vdW-DF2": 2.1, "RPBE": 3.4, "ωB97M-V": 0.6}, "spread_in_decades": 1.5}, {"celsius": 200, "log10_per_second": {"r²SCAN+rVV10": 3.7, "HSE06-D3(BJ)": 4.2, "rev-vdW-DF2": 4.3, "RPBE": 5.3, "ωB97M-V": 3.1}, "spread_in_decades": 1.2}, {"celsius": 300, "log10_per_second": {"r²SCAN+rVV10": 5.3, "HSE06-D3(BJ)": 5.6, "rev-vdW-DF2": 5.7, "RPBE": 6.5, "ωB97M-V": 4.8}, "spread_in_decades": 0.9}, {"celsius": 400, "log10_per_second": {"r²SCAN+rVV10": 6.3, "HSE06-D3(BJ)": 6.6, "rev-vdW-DF2": 6.7, "RPBE": 7.4, "ωB97M-V": 5.9}, "spread_in_decades": 0.8}]}]}, "states": {"about": "All of these are r²SCAN+rVV10's, unless a key names another method. An atom's number is its place in the cell, and a bonded neighbour is any atom within about 1.3 times the sum of the covalent radii, which at a saddle can be a mere contact. Energies count from the surface before the step, with any arriving gas far away. An imaginary wavenumber is from DFT's curvature along a direction that the optimiser's model gave, so its size is a lower limit. Stiff vibrations are the harmonic ones above 1300 cm⁻¹, of the atoms around the reacting bonds alone. A slab's gap and edges are those of the whole thin slab at its k-points, surface states and underside included, so they aren't the material's own. The dipole is the whole cell's, and is positive where its positive end is on top.", "in_order": [{"state": "the surface before the step", "is": "a minimum", "energy_eV": 0.0, "lengths_Å": {"H143–Al139": 4.13, "Si141–O132": 3.14, "Si141–H143": 1.47}, "stiff_vibrations_per_cm": [2067, 2262, 2318], "bonded_neighbours_Å": {"O132": "Al106 1.77, Al134 1.79, Al104 1.84", "Al139": "O126 1.69, O118 1.69, O130 1.70", "Si141": "H143 1.47, H142 1.48, H144 1.50, O125 1.69", "H143": "Si141 1.47"}, "bader_charges_e": {"O132": -1.71, "Al139": 2.55, "Si141": 2.92, "H143": -0.66}, "gap_eV": {"r²SCAN+rVV10": 2.31, "HSE06-D3(BJ)": 3.07}, "band_edges_from_the_vacuum_eV": {"r²SCAN+rVV10": {"highest_filled": -4.13, "lowest_empty": -1.82}, "HSE06-D3(BJ)": {"highest_filled": -4.77, "lowest_empty": -1.7}}, "dipole_e_Å": -0.4}, {"state": "the path's start", "is": "a minimum", "energy_eV": 0.02, "lengths_Å": {"H143–Al139": 2.34, "Si141–O132": 3.14, "Si141–H143": 1.5}}, {"state": "the saddle", "is": "a saddle", "energy_eV": 0.3, "lengths_Å": {"H143–Al139": 1.88, "Si141–O132": 2.52, "Si141–H143": 1.58}, "angles_deg": {"Si141–H143–Al139": 107, "H143–Si141–O132": 140}, "imaginary_wavenumber_per_cm": 142, "stiff_vibrations_per_cm": [1713, 2173, 2262], "bonded_neighbours_Å": {"O132": "Al106 1.80, Al134 1.83, Al104 1.93", "Al139": "O126 1.70, O130 1.70, O118 1.73, H143 1.88", "Si141": "H142 1.47, H144 1.49, H143 1.58, O125 1.73, O118 2.27", "H143": "Si141 1.58, Al139 1.88"}, "bader_charges_e": {"O132": -1.69, "Al139": 2.55, "Si141": 2.92, "H143": -0.77}, "gap_eV": {"r²SCAN+rVV10": 2.4, "HSE06-D3(BJ)": 3.13}, "dipole_e_Å": -0.43, "other_bonds_since_the_reactants": "O118–Si141 formed"}, {"state": "the path's end", "is": "a minimum", "energy_eV": -0.49, "lengths_Å": {"H143–Al139": 1.59, "Si141–O132": 1.68, "Si141–H143": 2.83}, "stiff_vibrations_per_cm": [1905, 2178, 2254], "bonded_neighbours_Å": {"O132": "Si141 1.68, Al106 1.93, Al134 1.96", "Al139": "H143 1.59, O126 1.72, O130 1.74, O118 1.92", "Si141": "H144 1.47, H142 1.49, O132 1.68, O118 1.73, O125 2.15", "H143": "Al139 1.59"}, "bader_charges_e": {"O132": -1.72, "Al139": 2.51, "Si141": 3.07, "H143": -0.76}, "gap_eV": {"r²SCAN+rVV10": 2.85, "HSE06-D3(BJ)": 3.56}, "dipole_e_Å": -0.33, "other_bonds_since_the_reactants": "O118–Si141 formed, and Al104–O132 parted"}]}, "structures": {"about": "Positions in Å of the reacting groups and the atoms that hold them, with the vacuum along +z. The slab is periodic in its plane, so two bonded atoms may be printed a cell apart. The minima and saddles are r²SCAN+rVV10's.", "the path's start": "Al104 -1.71 2.15 11.42; Al106 0.02 0.04 11.83; O118 -2.05 3.54 12.58; O125 -3.01 1.08 12.76; O126 -3.87 5.79 12.64; O130 -4.90 3.08 12.62; O132 -0.38 1.60 12.57; Al134 0.90 2.60 13.30; Al139 -3.60 4.14 12.87; Si141 -2.90 1.32 14.42; H142 -1.54 1.06 14.90; H143 -3.28 2.74 14.72; H144 -3.92 0.46 15.06", "the saddle": "Al104 -1.73 2.13 11.33; Al106 0.02 0.04 11.82; O118 -2.08 3.51 12.58; O125 -2.93 1.18 12.71; O126 -3.88 5.76 12.65; O130 -4.92 3.10 12.56; O132 -0.41 1.59 12.62; Al134 0.95 2.61 13.30; Al139 -3.64 4.12 13.02; Si141 -2.36 1.92 14.17; H142 -1.18 2.54 14.77; H143 -3.45 3.01 14.52; H144 -2.79 0.83 15.09", "the path's end": "Al104 -1.90 2.11 11.13; Al106 0.06 0.06 11.86; O118 -2.06 3.44 12.69; O125 -2.82 1.19 12.51; O126 -3.87 5.76 12.59; O130 -4.85 3.13 12.57; O132 -0.26 1.60 12.99; Al134 1.24 2.78 13.44; Al139 -3.71 4.21 13.32; Si141 -1.53 2.28 13.85; H142 -0.75 3.19 14.73; H143 -3.49 4.03 14.88; H144 -2.31 1.49 14.82"}, "run_times": ["search for the lowest product with the learned potential PET-MAD and D3(BJ), 2 runs (165 atoms): 519 to 848 s each on 16 vCPUs (AMD EPYC).", "first guesses at the step's saddles with the learned potential PET-MAD and D3(BJ), 2 runs (165 atoms): 681 to 728 s each on 16 vCPUs (AMD EPYC).", "relaxations with a learned potential, and not DFT, 2 runs (165 atoms): 22 to 68 s each on one shared H100.", "checks of the proposed structures with the learned potential PET-MAD and D3(BJ), 3 runs (165 atoms): 33 to 242 s each on 8 vCPUs (AMD EPYC).", "r²SCAN+rVV10 relaxation in our DFT code, with the learned potential PET-MAD choosing the steps, 10 runs (140 to 165 atoms): 44 to 136 s each on 16 vCPUs (AMD EPYC, Intel Xeon).", "r²SCAN+rVV10 single point in our DFT code, with a search for lower electronic states, 13 runs (140 to 165 atoms): 43 to 242 s each on 16 vCPUs (AMD EPYC, Intel Xeon, Intel Xeon 6975P-C).", "r²SCAN+rVV10 relaxation of a molecule in our DFT code, with the learned potential PET-MAD choosing the steps (25 atoms): 45 s on 8 vCPUs (AMD EPYC).", "r²SCAN+rVV10 single point of a molecule in our DFT code, with a search for lower electronic states (25 atoms): 52 s on 8 vCPUs (AMD EPYC).", "search for the step's paths with the learned potential PET-MAD and D3(BJ) (165 atoms): 2,599 s on 16 vCPUs (Intel Xeon).", "searches for saddles and their ends with a learned potential, and not DFT, 3 runs (165 atoms): 29 to 425 s each on one shared H100.", "turning groups about their bonds, with no energies: 4 s on 4 vCPUs (AMD EPYC).", "r²SCAN+rVV10 search for saddles and their ends in our DFT code, with the learned potential PET-MAD choosing the steps (165 atoms): 4,302 s on 16 vCPUs (Intel Xeon).", "rev-vdW-DF2 single point in our DFT code, with a search for lower electronic states, 2 runs (165 atoms): 79 to 94 s each on 16 vCPUs (AMD EPYC 9755, Intel Xeon).", "RPBE single point in our DFT code, with a search for lower electronic states, 2 runs (165 atoms): 47 to 70 s each on 16 vCPUs (Intel Xeon).", "HSE06-D3(BJ) single point in our DFT code, with a search for lower electronic states, 2 runs (165 atoms): 427 to 519 s each on 16 vCPUs (Intel Xeon).", "ωB97M-V single point in our DFT code, with a search for lower electronic states, 2 runs (165 atoms): 576 to 883 s each on 16 vCPUs (AMD EPYC, Intel Xeon).", "rev-vdW-DF2 single points on 2 structures in our DFT code, with a search for lower electronic states (165 atoms): 135 s on 16 vCPUs (AMD EPYC).", "RPBE single points on 2 structures in our DFT code, with a search for lower electronic states (165 atoms): 68 s on 16 vCPUs (AMD EPYC).", "HSE06-D3(BJ) single points on 2 structures in our DFT code, with a search for lower electronic states (165 atoms): 369 s on 16 vCPUs (AMD EPYC).", "ωB97M-V single points on 2 structures in our DFT code, with a search for lower electronic states (165 atoms): 3,816 s on 16 vCPUs (Intel Xeon).", "r²SCAN+rVV10 force constants by finite differences in our DFT code, 3 runs (165 atoms): 811 to 1,336 s each on 16 vCPUs (AMD EPYC, Intel Xeon)."]}